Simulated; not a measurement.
{"material": "amorphous Zr₀.₆Si₀.₄O₂ on 4H-SiC", "family": "amorphous insulators on GaN and silicon carbide", "design": {"channel": "4H-SiC", "host": "Zr", "guest": "Si", "share": 0.4, "nitrogen": 0}, "what": "one periodic stack of amorphous Zr₀.₆Si₀.₄O₂ and 4H-SiC(0001), with two interfaces", "formula": "Zr20C120H24O78Si133", "method": "Quenched from the melt with the learned potential PET-MAD, and partly relaxed in r²SCAN with the channel's inner planes held. The barriers use this stack's line-up, HSE06 edges for the channel, and dielectric-dependent PBE0 edges for the vibrating glass. The channel is two mirrored halves, whose backs are capped with hydrogen and face each other across a gap.", "check_against_measurements": {"summary": "Barriers for holes were compared with 18 photoemission values from three groups, mostly of simple oxides on GaN. A change of insulator within one group's values was 0.63 eV off, against 1.03 eV for predicting no change, but among the metal oxides alone it was hardly better than predicting no change. Barriers for electrons failed the same check (1.6 eV off, no better than no change), and oxynitrides, the interface's own dipole and the other properties are unchecked.", "properties": {"barrier for holes": {"bar": "missed, with an error in a change of 0.63 eV, where 0.5 was allowed and predicting no change gives 1.03", "least_change_taken_as_resolved": "0.65 eV"}}, "failed": {"barrier for electrons": "an error in a change of 1.63 eV, against a bar of 0.50 and 1.60 for predicting no change"}}, "known_limit": "Against 12 measured cases on GaN and SiC, ten of this method's conduction edges were within about 0.8 eV, as often high as low. MgO's was about 3 eV too low, and that of an oxide of Al and Ti 1.5 eV too high. So a change in the barrier for electrons between insulators was no better than predicting none.", "caveats": ["By our own rule, a cell is partly crystallised if its cations' strongest Bragg peak is over half a perfect crystal's. Glassy ones have 0.15 to 0.4 of it, and some lie between.", "The hybrid's gaps of these glasses can miss those of real films by about 2 eV either way. Silica's is 9.9 eV against a measured 8.9 (Afanas'ev and Stesmans, 2000), and MgO's barriers on GaN are 2.3 eV for holes and 0.1 for electrons, against a measured 1.2 and 2.8 (Supardan and colleagues, 2019)."], "quench_ps": 13.8, "partly_crystallised": false, "strongest_bragg_peak_of_the_cations": 0.339, "barriers_ev": {"electrons": 1.069, "holes": 2.516}, "r2scan_gap_at_one_k_point_ev": 2.936, "largest_force_left_ev_angstrom": 0.662, "structure_from_learned_potential": {"lattice_angstrom": [[9.228, 5.328, 0.0], [-9.228, 5.328, 0.0], [0.0, 0.0, 45.683]], "sites_fractional": [["Si", 0.0033, 0.5023, 0.5998], ["Si", 0.1658, 0.8367, 0.6002], ["Si", 0.9993, 1.0, 0.6004], ["Si", 0.1695, 0.3378, 0.602], ["Si", 0.3339, 0.6709, 0.6001], ["Si", 0.3371, 0.1715, 0.6011], ["Si", 0.5035, 0.5028, 0.5983], ["Si", 0.6686, 0.8367, 0.6001], ["Si", 0.5046, 0.0044, 0.6005], ["Si", 0.668, 0.3355, 0.5988], ["Si", 0.8347, 0.6675, 0.5985], ["Si", 0.8348, 0.1704, 0.5987], ["C", 0.167, 0.6702, 0.5861], ["C", 0.3353, 0.003, 0.5876], ["C", 0.1685, 0.1697, 0.588], ["C", 0.3339, 0.5028, 0.5867], ["C", 0.5014, 0.8364, 0.5866], ["C", 0.5011, 0.3342, 0.5853], ["C", 0.6694, 0.6707, 0.5858], ["C", 0.8351, 0.003, 0.5861], ["C", 0.6679, 0.1689, 0.5855], ["C", 0.8359, 0.5007, 0.5859], ["C", 0.001, 0.8356, 0.5857], ["C", 0.0037, 0.3362, 0.5866], ["Si", 0.1665, 0.6673, 0.5449], ["Si", 0.3337, 0.0005, 0.5454], ["Si", 0.1671, 0.1675, 0.5456], ["Si", 0.3328, 0.5002, 0.5451], ["Si", 0.5001, 0.8339, 0.5451], ["Si", 0.4998, 0.3329, 0.5445], ["Si", 0.6671, 0.6677, 0.5446], ["Si", 0.8336, 0.0003, 0.5448], ["Si", 0.6665, 0.1667, 0.5445], ["Si", 0.8339, 0.4999, 0.5446], ["Si", 0.0003, 0.8338, 0.5446], ["Si", 0.0011, 0.3339, 0.545], ["C", 0.1667, 0.5, 0.5311], ["C", 0.3333, 0.8333, 0.5311], ["C", 0.1667, 1.0, 0.5311], ["C", 0.3333, 0.3333, 0.5311], ["C", 0.5, 0.6667, 0.5311], ["C", 0.5, 0.1667, 0.5311], ["C", 0.6667, 0.5, 0.5311], ["C", 0.8333, 0.8333, 0.5311], ["C", 0.6667, 1.0, 0.5311], ["C", 0.8333, 0.3333, 0.5311], ["C", 0.0, 0.6667, 0.5311], ["C", 0.0, 0.1667, 0.5311], ["Si", 0.1667, 0.5, 0.4896], ["Si", 0.3333, 0.8333, 0.4896], ["Si", 0.1667, 1.0, 0.4896], ["Si", 0.3333, 0.3333, 0.4896], ["Si", 0.5, 0.6667, 0.4896], ["Si", 0.5, 0.1667, 0.4896], ["Si", 0.6667, 0.5, 0.4896], ["Si", 0.8333, 0.8333, 0.4896], ["Si", 0.6667, 1.0, 0.4896], ["Si", 0.8333, 0.3333, 0.4896], ["Si", 0.0, 0.6667, 0.4896], ["Si", 0.0, 0.1667, 0.4896], ["C", 0.1667, 0.6667, 0.4758], ["C", 0.3333, 0.0, 0.4758], ["C", 0.1667, 0.1667, 0.4758], ["C", 0.3333, 0.5, 0.4758], ["C", 0.5, 0.8333, 0.4758], ["C", 0.5, 0.3333, 0.4758], ["C", 0.6667, 0.6667, 0.4758], ["C", 0.8333, 0.0, 0.4758], ["C", 0.6667, 0.1667, 0.4758], ["C", 0.8333, 0.5, 0.4758], ["C", 0.0, 0.8333, 0.4758], ["C", 0.0, 0.3333, 0.4758], ["Si", 0.1667, 0.6667, 0.4345], ["Si", 0.3333, 0.0, 0.4345], ["Si", 0.1667, 0.1667, 0.4345], ["Si", 0.3333, 0.5, 0.4345], ["Si", 0.5, 0.8333, 0.4345], ["Si", 0.5, 0.3333, 0.4345], ["Si", 0.6667, 0.6667, 0.4345], ["Si", 0.8333, 0.0, 0.4345], ["Si", 0.6667, 0.1667, 0.4345], ["Si", 0.8333, 0.5, 0.4345], ["Si", 0.0, 0.8333, 0.4345], ["Si", 0.0, 0.3333, 0.4345], ["C", 1.0, 0.5, 0.4209], ["C", 0.1667, 0.8333, 0.4209], ["C", 0.0, 0.0, 0.4209], ["C", 0.1667, 0.3333, 0.4209], ["C", 0.3333, 0.6667, 0.4209], ["C", 0.3333, 0.1667, 0.4209], ["C", 0.5, 0.5, 0.4209], ["C", 0.6667, 0.8333, 0.4209], ["C", 0.5, 1.0, 0.4209], ["C", 0.6667, 0.3333, 0.4209], ["C", 0.8333, 0.6667, 0.4209], ["C", 0.8333, 0.1667, 0.4209], ["Si", 1.0, 0.5, 0.3794], ["Si", 0.1667, 0.8333, 0.3794], ["Si", 0.0, 0.0, 0.3794], ["Si", 0.1667, 0.3333, 0.3794], ["Si", 0.3333, 0.6667, 0.3794], ["Si", 0.3333, 0.1667, 0.3794], ["Si", 0.5, 0.5, 0.3794], ["Si", 0.6667, 0.8333, 0.3794], ["Si", 0.5, 1.0, 0.3794], ["Si", 0.6667, 0.3333, 0.3794], ["Si", 0.8333, 0.6667, 0.3794], ["Si", 0.8333, 0.1667, 0.3794], ["C", 0.1667, 0.6667, 0.3656], ["C", 0.3333, 0.0, 0.3656], ["C", 0.1667, 0.1667, 0.3656], ["C", 0.3333, 0.5, 0.3656], ["C", 0.5, 0.8333, 0.3656], ["C", 0.5, 0.3333, 0.3656], ["C", 0.6667, 0.6667, 0.3656], ["C", 0.8333, 0.0, 0.3656], ["C", 0.6667, 0.1667, 0.3656], ["C", 0.8333, 0.5, 0.3656], ["C", 0.0, 0.8333, 0.3656], ["C", 0.0, 0.3333, 0.3656], ["H", 0.1667, 0.6667, 0.3422], ["H", 0.3333, 0.0, 0.3422], ["H", 0.1667, 0.1667, 0.3422], ["H", 0.3333, 0.5, 0.3422], ["H", 0.5, 0.8333, 0.3422], ["H", 0.5, 0.3333, 0.3422], ["H", 0.6667, 0.6667, 0.3422], ["H", 0.8333, 0.0, 0.3422], ["H", 0.6667, 0.1667, 0.3422], ["H", 0.8333, 0.5, 0.3422], ["H", 0.0, 0.8333, 0.3422], ["H", 0.0, 0.3333, 0.3422], ["Si", 0.9934, 0.4931, 0.9987], ["Si", 0.1638, 0.8384, 0.9968], ["Si", 0.9985, 0.0035, 0.0017], ["Si", 0.1689, 0.334, 0.001], ["Si", 0.3274, 0.66, 0.9966], ["Si", 0.3334, 0.1732, 0.9985], ["Si", 0.4995, 0.5023, 0.9988], ["Si", 0.665, 0.8375, 0.9999], ["Si", 0.4991, 0.0016, 0.998], ["Si", 0.6646, 0.3347, 0.0009], ["Si", 0.8325, 0.6698, 0.0004], ["Si", 0.8301, 0.1641, 0.0027], ["C", 0.1621, 0.6665, 0.0102], ["C", 0.332, 0.0025, 0.0114], ["C", 0.1673, 0.1675, 0.0144], ["C", 0.3343, 0.5021, 0.0138], ["C", 0.4941, 0.8316, 0.0118], ["C", 0.4987, 0.3356, 0.0138], ["C", 0.6659, 0.6696, 0.0134], ["C", 0.8305, 0.9999, 0.0154], ["C", 0.6635, 0.1666, 0.0141], ["C", 0.8331, 0.502, 0.0135], ["C", 0.9998, 0.8347, 0.0135], ["C", 0.999, 0.3327, 0.0142], ["Si", 0.1659, 0.6668, 0.0536], ["Si", 0.3329, 0.0003, 0.054], ["Si", 0.1675, 0.167, 0.0553], ["Si", 0.3342, 0.501, 0.0548], ["Si", 0.4983, 0.8324, 0.0541], ["Si", 0.4992, 0.3336, 0.0549], ["Si", 0.6662, 0.6671, 0.0548], ["Si", 0.8327, 0.9997, 0.0559], ["Si", 0.6654, 0.1662, 0.0553], ["Si", 0.8337, 0.5006, 0.055], ["Si", 0.0004, 0.8332, 0.0549], ["Si", 0.0001, 0.3336, 0.0553], ["C", 0.1667, 0.5, 0.0688], ["C", 0.3333, 0.8333, 0.0688], ["C", 0.1667, 1.0, 0.0688], ["C", 0.3333, 0.3333, 0.0688], ["C", 0.5, 0.6667, 0.0688], ["C", 0.5, 0.1667, 0.0688], ["C", 0.6667, 0.5, 0.0688], ["C", 0.8333, 0.8333, 0.0688], ["C", 0.6667, 1.0, 0.0688], ["C", 0.8333, 0.3333, 0.0688], ["C", 0.0, 0.6667, 0.0688], ["C", 0.0, 0.1667, 0.0688], ["Si", 0.1667, 0.5, 0.1102], ["Si", 0.3333, 0.8333, 0.1102], ["Si", 0.1667, 1.0, 0.1102], ["Si", 0.3333, 0.3333, 0.1102], ["Si", 0.5, 0.6667, 0.1102], ["Si", 0.5, 0.1667, 0.1102], ["Si", 0.6667, 0.5, 0.1102], ["Si", 0.8333, 0.8333, 0.1102], ["Si", 0.6667, 1.0, 0.1102], ["Si", 0.8333, 0.3333, 0.1102], ["Si", 0.0, 0.6667, 0.1102], ["Si", 0.0, 0.1667, 0.1102], ["C", 0.1667, 0.6667, 0.124], ["C", 0.3333, 0.0, 0.124], ["C", 0.1667, 0.1667, 0.124], ["C", 0.3333, 0.5, 0.124], ["C", 0.5, 0.8333, 0.124], ["C", 0.5, 0.3333, 0.124], ["C", 0.6667, 0.6667, 0.124], ["C", 0.8333, 0.0, 0.124], ["C", 0.6667, 0.1667, 0.124], ["C", 0.8333, 0.5, 0.124], ["C", 0.0, 0.8333, 0.124], ["C", 0.0, 0.3333, 0.124], ["Si", 0.1667, 0.6667, 0.1654], ["Si", 0.3333, 0.0, 0.1654], ["Si", 0.1667, 0.1667, 0.1654], ["Si", 0.3333, 0.5, 0.1654], ["Si", 0.5, 0.8333, 0.1654], ["Si", 0.5, 0.3333, 0.1654], ["Si", 0.6667, 0.6667, 0.1654], ["Si", 0.8333, 0.0, 0.1654], ["Si", 0.6667, 0.1667, 0.1654], ["Si", 0.8333, 0.5, 0.1654], ["Si", 0.0, 0.8333, 0.1654], ["Si", 0.0, 0.3333, 0.1654], ["C", 1.0, 0.5, 0.179], ["C", 0.1667, 0.8333, 0.179], ["C", 0.0, 0.0, 0.179], ["C", 0.1667, 0.3333, 0.179], ["C", 0.3333, 0.6667, 0.179], ["C", 0.3333, 0.1667, 0.179], ["C", 0.5, 0.5, 0.179], ["C", 0.6667, 0.8333, 0.179], ["C", 0.5, 1.0, 0.179], ["C", 0.6667, 0.3333, 0.179], ["C", 0.8333, 0.6667, 0.179], ["C", 0.8333, 0.1667, 0.179], ["Si", 1.0, 0.5, 0.2205], ["Si", 0.1667, 0.8333, 0.2205], ["Si", 0.0, 0.0, 0.2205], ["Si", 0.1667, 0.3333, 0.2205], ["Si", 0.3333, 0.6667, 0.2205], ["Si", 0.3333, 0.1667, 0.2205], ["Si", 0.5, 0.5, 0.2205], ["Si", 0.6667, 0.8333, 0.2205], ["Si", 0.5, 1.0, 0.2205], ["Si", 0.6667, 0.3333, 0.2205], ["Si", 0.8333, 0.6667, 0.2205], ["Si", 0.8333, 0.1667, 0.2205], ["C", 0.1667, 0.6667, 0.2343], ["C", 0.3333, 0.0, 0.2343], ["C", 0.1667, 0.1667, 0.2343], ["C", 0.3333, 0.5, 0.2343], ["C", 0.5, 0.8333, 0.2343], ["C", 0.5, 0.3333, 0.2343], ["C", 0.6667, 0.6667, 0.2343], ["C", 0.8333, 0.0, 0.2343], ["C", 0.6667, 0.1667, 0.2343], ["C", 0.8333, 0.5, 0.2343], ["C", 0.0, 0.8333, 0.2343], ["C", 0.0, 0.3333, 0.2343], ["H", 0.1667, 0.6667, 0.2577], ["H", 0.3333, 0.0, 0.2577], ["H", 0.1667, 0.1667, 0.2577], ["H", 0.3333, 0.5, 0.2577], ["H", 0.5, 0.8333, 0.2577], ["H", 0.5, 0.3333, 0.2577], ["H", 0.6667, 0.6667, 0.2577], ["H", 0.8333, 0.0, 0.2577], ["H", 0.6667, 0.1667, 0.2577], ["H", 0.8333, 0.5, 0.2577], ["H", 0.0, 0.8333, 0.2577], ["H", 0.0, 0.3333, 0.2577], ["Si", 0.1516, 0.0214, 0.7753], ["O", 0.837, 0.66, 0.6341], ["O", 0.296, 0.7657, 0.7013], ["O", 0.1562, 0.8334, 0.6368], ["O", 0.6819, 0.6814, 0.9129], ["Si", 0.607, 0.6924, 0.7012], ["Zr", 0.6267, 0.0078, 0.9281], ["O", 0.1573, 0.8531, 0.9606], ["O", 0.4032, 0.5343, 0.9011], ["O", 0.5553, 0.0135, 0.8833], ["O", 0.4194, 0.2115, 0.8602], ["O", 0.9828, 0.6675, 0.6797], ["Zr", 0.9066, 0.3758, 0.8833], ["O", 0.3085, 0.0474, 0.9169], ["O", 0.5995, 0.433, 0.7852], ["O", 0.0242, 0.0322, 0.7903], ["Zr", 0.8769, 0.9064, 0.8204], ["O", 0.6073, 0.5176, 0.8419], ["O", 0.1899, 0.8861, 0.8418], ["O", 0.7488, 0.7043, 0.6841], ["O", 0.9708, 0.2496, 0.867], ["O", 0.2438, 0.2465, 0.6957], ["O", 0.6677, 0.3374, 0.6348], ["O", 0.3077, 0.6298, 0.9613], ["O", 0.5785, 0.8839, 0.7603], ["Zr", 0.3662, 0.3962, 0.6657], ["O", 0.3247, 0.8644, 0.7593], ["O", 0.1309, 0.5302, 0.8988], ["O", 0.1769, 0.3358, 0.9661], ["O", 0.4539, 0.5778, 0.6867], ["O", 0.1324, 0.4999, 0.6933], ["Si", 0.1613, 0.9015, 0.9264], ["Zr", 0.4845, 0.2295, 0.7739], ["Zr", 0.4981, 0.1712, 0.6664], ["O", 0.5515, 0.371, 0.6821], ["Si", 0.0628, 0.7307, 0.8297], ["O", 0.7868, 0.0351, 0.8097], ["Zr", 0.3856, 0.0514, 0.8377], ["O", 0.2957, 0.0872, 0.7971], ["O", 0.351, 0.0691, 0.7005], ["Si", 0.3407, 0.207, 0.9273], ["O", 0.5231, 0.0237, 0.6367], ["Si", 0.1552, 0.7542, 0.767], ["O", 0.8823, 0.1213, 0.6854], ["O", 0.3372, 0.1923, 0.9629], ["Si", 0.8958, 0.2987, 0.9448], ["O", 0.8268, 0.6739, 0.9636], ["O", 0.4246, 0.5181, 0.7976], ["Si", 0.2093, 0.6118, 0.7211], ["Si", 0.5836, 0.5456, 0.8087], ["Si", 0.5446, 0.6914, 0.8998], ["O", 0.8223, 0.16, 0.9663], ["Zr", 0.0128, 0.123, 0.8921], ["O", 0.7462, 0.3275, 0.8556], ["Zr", 0.4798, 0.9396, 0.7265], ["O", 0.5861, 0.7754, 0.867], ["O", 0.0942, 0.6242, 0.7426], ["O", 0.3523, 0.1828, 0.6375], ["O", 0.0836, 0.8569, 0.7635], ["Si", 0.1746, 0.6795, 0.8826], ["O", 0.1733, 0.3457, 0.6389], ["Zr", 0.9594, 0.8393, 0.6678], ["O", 0.0135, 0.5018, 0.6364], ["Zr", 0.5039, 0.6659, 0.7656], ["O", 0.9686, 0.4537, 0.9624], ["Zr", 0.9716, 0.3158, 0.6688], ["O", 0.5119, 0.0101, 0.9623], ["O", 0.6811, 0.86, 0.9643], ["O", 0.5002, 0.3269, 0.9145], ["O", 0.1549, 0.7774, 0.906], ["O", 0.9664, 0.9947, 0.8574], ["Zr", 0.6932, 0.9991, 0.6655], ["O", 0.8251, 0.3642, 0.6819], ["O", 0.4963, 0.9213, 0.8299], ["O", 0.7807, 0.4916, 0.9019], ["O", 0.9886, 0.9997, 0.9667], ["O", 0.1233, 0.6897, 0.8], ["O", 0.7687, 0.2486, 0.9194], ["O", 0.2213, 0.2426, 0.9129], ["O", 0.506, 0.497, 0.6333], ["O", 0.9224, 0.7406, 0.8226], ["Zr", 0.8412, 0.8578, 0.9392], ["O", 0.9906, 0.9807, 0.6359], ["Zr", 0.6695, 0.4913, 0.9384], ["O", 0.3198, 0.6787, 0.6356], ["O", 0.6138, 0.6417, 0.7342], ["Zr", 0.2412, 0.4667, 0.9313], ["O", 0.0169, 0.3028, 0.9228], ["O", 0.5094, 0.5038, 0.9631], ["O", 0.8178, 0.0047, 0.9137], ["O", 0.5107, 0.8016, 0.9178], ["O", 0.6723, 0.8518, 0.6356], ["Si", 0.5018, 0.8676, 0.8643], ["Zr", 0.6144, 0.3862, 0.8717], ["O", 0.6077, 0.848, 0.7006], ["O", 0.0693, 0.9644, 0.701], ["O", 0.585, 0.0721, 0.6911], ["Zr", 0.7656, 0.5009, 0.6675], ["O", 0.6731, 0.3479, 0.9655], ["O", 0.3303, 0.7533, 0.8678], ["O", 0.028, 0.924, 0.9152], ["O", 0.5582, 0.1712, 0.8077], ["O", 0.047, 0.617, 0.8565], ["O", 0.8337, 0.1769, 0.6347], ["Si", 0.2218, 0.1008, 0.7106], ["O", 0.6788, 0.7189, 0.7988], ["Zr", 0.6222, 0.026, 0.7942], ["Zr", 0.1732, 0.6835, 0.6624], ["O", 0.3263, 0.5989, 0.7406], ["O", 0.2453, 0.1294, 0.7471], ["O", 0.5727, 0.1296, 0.7521]]}, "structure_after_r2scan": {"lattice_angstrom": [[9.228, 5.328, 0.0], [-9.228, 5.328, 0.0], [0.0, 0.0, 45.683]], "sites_fractional": [["Si", 0.0032, 0.5004, 0.5999], ["Si", 0.1657, 0.835, 0.6004], ["Si", 0.9994, 0.9983, 0.6005], ["Si", 0.1694, 0.3358, 0.6018], ["Si", 0.3343, 0.6697, 0.6002], ["Si", 0.3378, 0.1705, 0.6012], ["Si", 0.504, 0.5017, 0.5984], ["Si", 0.6687, 0.8345, 0.5999], ["Si", 0.5049, 0.0028, 0.6004], ["Si", 0.6681, 0.334, 0.5987], ["Si", 0.8348, 0.6657, 0.5985], ["Si", 0.8346, 0.1683, 0.5986], ["C", 0.1671, 0.6689, 0.5863], ["C", 0.3353, 0.0016, 0.5879], ["C", 0.1687, 0.168, 0.5881], ["C", 0.3343, 0.5018, 0.5868], ["C", 0.5015, 0.8349, 0.5866], ["C", 0.5014, 0.3333, 0.5854], ["C", 0.6696, 0.6691, 0.5857], ["C", 0.8353, 0.0015, 0.5861], ["C", 0.6681, 0.1676, 0.5855], ["C", 0.8361, 0.4994, 0.5859], ["C", 0.0012, 0.8342, 0.5859], ["C", 0.0035, 0.3345, 0.5866], ["Si", 0.1664, 0.6671, 0.5449], ["Si", 0.3336, 0.0002, 0.5454], ["Si", 0.1671, 0.1671, 0.5456], ["Si", 0.3329, 0.5001, 0.5452], ["Si", 0.5001, 0.8335, 0.5451], ["Si", 0.4998, 0.3327, 0.5446], ["Si", 0.6672, 0.6674, 0.5446], ["Si", 0.8337, 0.0, 0.5449], ["Si", 0.6666, 0.1665, 0.5445], ["Si", 0.8339, 0.4997, 0.5446], ["Si", 0.0003, 0.8335, 0.5447], ["Si", 0.001, 0.3336, 0.545], ["C", 0.1667, 0.5, 0.5311], ["C", 0.3333, 0.8333, 0.5311], ["C", 0.1667, 1.0, 0.5311], ["C", 0.3333, 0.3333, 0.5311], ["C", 0.5, 0.6667, 0.5311], ["C", 0.5, 0.1667, 0.5311], ["C", 0.6667, 0.5, 0.5311], ["C", 0.8333, 0.8333, 0.5311], ["C", 0.6667, 1.0, 0.5311], ["C", 0.8333, 0.3333, 0.5311], ["C", 0.0, 0.6667, 0.5311], ["C", 0.0, 0.1667, 0.5311], ["Si", 0.1667, 0.5, 0.4896], ["Si", 0.3333, 0.8333, 0.4896], ["Si", 0.1667, 1.0, 0.4896], ["Si", 0.3333, 0.3333, 0.4896], ["Si", 0.5, 0.6667, 0.4896], ["Si", 0.5, 0.1667, 0.4896], ["Si", 0.6667, 0.5, 0.4896], ["Si", 0.8333, 0.8333, 0.4896], ["Si", 0.6667, 1.0, 0.4896], ["Si", 0.8333, 0.3333, 0.4896], ["Si", 0.0, 0.6667, 0.4896], ["Si", 0.0, 0.1667, 0.4896], ["C", 0.1667, 0.6667, 0.4758], ["C", 0.3333, 0.0, 0.4758], ["C", 0.1667, 0.1667, 0.4758], ["C", 0.3333, 0.5, 0.4758], ["C", 0.5, 0.8333, 0.4758], ["C", 0.5, 0.3333, 0.4758], ["C", 0.6667, 0.6667, 0.4758], ["C", 0.8333, 0.0, 0.4758], ["C", 0.6667, 0.1667, 0.4758], ["C", 0.8333, 0.5, 0.4758], ["C", 0.0, 0.8333, 0.4758], ["C", 0.0, 0.3333, 0.4758], ["Si", 0.1667, 0.6667, 0.4345], ["Si", 0.3333, 0.0, 0.4345], ["Si", 0.1667, 0.1667, 0.4345], ["Si", 0.3333, 0.5, 0.4345], ["Si", 0.5, 0.8333, 0.4345], ["Si", 0.5, 0.3333, 0.4345], ["Si", 0.6667, 0.6667, 0.4345], ["Si", 0.8333, 0.0, 0.4345], ["Si", 0.6667, 0.1667, 0.4345], ["Si", 0.8333, 0.5, 0.4345], ["Si", 0.0, 0.8333, 0.4345], ["Si", 0.0, 0.3333, 0.4345], ["C", 1.0, 0.5, 0.4209], ["C", 0.1667, 0.8333, 0.4209], ["C", 0.0, 0.0, 0.4209], ["C", 0.1667, 0.3333, 0.4209], ["C", 0.3333, 0.6667, 0.4209], ["C", 0.3333, 0.1667, 0.4209], ["C", 0.5, 0.5, 0.4209], ["C", 0.6667, 0.8333, 0.4209], ["C", 0.5, 1.0, 0.4209], ["C", 0.6667, 0.3333, 0.4209], ["C", 0.8333, 0.6667, 0.4209], ["C", 0.8333, 0.1667, 0.4209], ["Si", 1.0, 0.5, 0.3794], ["Si", 0.1667, 0.8333, 0.3794], ["Si", 0.0, 0.0, 0.3794], ["Si", 0.1667, 0.3333, 0.3794], ["Si", 0.3333, 0.6667, 0.3794], ["Si", 0.3333, 0.1667, 0.3794], ["Si", 0.5, 0.5, 0.3794], ["Si", 0.6667, 0.8333, 0.3794], ["Si", 0.5, 1.0, 0.3794], ["Si", 0.6667, 0.3333, 0.3794], ["Si", 0.8333, 0.6667, 0.3794], ["Si", 0.8333, 0.1667, 0.3794], ["C", 0.1667, 0.6667, 0.3656], ["C", 0.3333, 0.0, 0.3656], ["C", 0.1667, 0.1667, 0.3656], ["C", 0.3333, 0.5, 0.3656], ["C", 0.5, 0.8333, 0.3656], ["C", 0.5, 0.3333, 0.3656], ["C", 0.6667, 0.6667, 0.3656], ["C", 0.8333, 0.0, 0.3656], ["C", 0.6667, 0.1667, 0.3656], ["C", 0.8333, 0.5, 0.3656], ["C", 0.0, 0.8333, 0.3656], ["C", 0.0, 0.3333, 0.3656], ["H", 0.1667, 0.6667, 0.3422], ["H", 0.3333, 0.0, 0.3422], ["H", 0.1667, 0.1667, 0.3422], ["H", 0.3333, 0.5, 0.3422], ["H", 0.5, 0.8333, 0.3422], ["H", 0.5, 0.3333, 0.3422], ["H", 0.6667, 0.6667, 0.3422], ["H", 0.8333, 0.0, 0.3422], ["H", 0.6667, 0.1667, 0.3422], ["H", 0.8333, 0.5, 0.3422], ["H", 0.0, 0.8333, 0.3422], ["H", 0.0, 0.3333, 0.3422], ["Si", 0.993, 0.4912, 0.9992], ["Si", 0.1648, 0.8351, 0.997], ["Si", 0.9992, 0.0014, 0.0018], ["Si", 0.1682, 0.3324, 0.0014], ["Si", 0.3277, 0.6589, 0.9973], ["Si", 0.3328, 0.1714, 0.999], ["Si", 0.4994, 0.5004, 0.9996], ["Si", 0.666, 0.8364, 0.0001], ["Si", 0.4988, 0.9998, 0.9997], ["Si", 0.6642, 0.3328, 0.0014], ["Si", 0.8326, 0.6676, 0.0008], ["Si", 0.831, 0.1631, 0.0037], ["C", 0.1621, 0.6646, 0.0106], ["C", 0.3313, 0.0008, 0.0117], ["C", 0.1667, 0.166, 0.0144], ["C", 0.3339, 0.5004, 0.014], ["C", 0.495, 0.8298, 0.0124], ["C", 0.4984, 0.3335, 0.0141], ["C", 0.6663, 0.6688, 0.0134], ["C", 0.8315, 0.9985, 0.0154], ["C", 0.6643, 0.1658, 0.0146], ["C", 0.833, 0.5003, 0.0137], ["C", 0.0006, 0.8329, 0.0135], ["C", 0.9992, 0.3315, 0.0146], ["Si", 0.1656, 0.6663, 0.0538], ["Si", 0.3325, 0.0, 0.0542], ["Si", 0.1672, 0.1667, 0.0553], ["Si", 0.334, 0.5006, 0.0549], ["Si", 0.4985, 0.8318, 0.0544], ["Si", 0.4991, 0.3331, 0.0551], ["Si", 0.6663, 0.6671, 0.0549], ["Si", 0.8328, 0.9993, 0.0559], ["Si", 0.6655, 0.1663, 0.0556], ["Si", 0.8338, 0.5004, 0.0551], ["Si", 0.0006, 0.8329, 0.0549], ["Si", 0.0002, 0.3334, 0.0556], ["C", 0.1667, 0.5, 0.0688], ["C", 0.3333, 0.8333, 0.0688], ["C", 0.1667, 1.0, 0.0688], ["C", 0.3333, 0.3333, 0.0688], ["C", 0.5, 0.6667, 0.0688], ["C", 0.5, 0.1667, 0.0688], ["C", 0.6667, 0.5, 0.0688], ["C", 0.8333, 0.8333, 0.0688], ["C", 0.6667, 1.0, 0.0688], ["C", 0.8333, 0.3333, 0.0688], ["C", 0.0, 0.6667, 0.0688], ["C", 0.0, 0.1667, 0.0688], ["Si", 0.1667, 0.5, 0.1102], ["Si", 0.3333, 0.8333, 0.1102], ["Si", 0.1667, 1.0, 0.1102], ["Si", 0.3333, 0.3333, 0.1102], ["Si", 0.5, 0.6667, 0.1102], ["Si", 0.5, 0.1667, 0.1102], ["Si", 0.6667, 0.5, 0.1102], ["Si", 0.8333, 0.8333, 0.1102], ["Si", 0.6667, 1.0, 0.1102], ["Si", 0.8333, 0.3333, 0.1102], ["Si", 0.0, 0.6667, 0.1102], ["Si", 0.0, 0.1667, 0.1102], ["C", 0.1667, 0.6667, 0.124], ["C", 0.3333, 0.0, 0.124], ["C", 0.1667, 0.1667, 0.124], ["C", 0.3333, 0.5, 0.124], ["C", 0.5, 0.8333, 0.124], ["C", 0.5, 0.3333, 0.124], ["C", 0.6667, 0.6667, 0.124], ["C", 0.8333, 0.0, 0.124], ["C", 0.6667, 0.1667, 0.124], ["C", 0.8333, 0.5, 0.124], ["C", 0.0, 0.8333, 0.124], ["C", 0.0, 0.3333, 0.124], ["Si", 0.1667, 0.6667, 0.1654], ["Si", 0.3333, 0.0, 0.1654], ["Si", 0.1667, 0.1667, 0.1654], ["Si", 0.3333, 0.5, 0.1654], ["Si", 0.5, 0.8333, 0.1654], ["Si", 0.5, 0.3333, 0.1654], ["Si", 0.6667, 0.6667, 0.1654], ["Si", 0.8333, 0.0, 0.1654], ["Si", 0.6667, 0.1667, 0.1654], ["Si", 0.8333, 0.5, 0.1654], ["Si", 0.0, 0.8333, 0.1654], ["Si", 0.0, 0.3333, 0.1654], ["C", 1.0, 0.5, 0.179], ["C", 0.1667, 0.8333, 0.179], ["C", 0.0, 0.0, 0.179], ["C", 0.1667, 0.3333, 0.179], ["C", 0.3333, 0.6667, 0.179], ["C", 0.3333, 0.1667, 0.179], ["C", 0.5, 0.5, 0.179], ["C", 0.6667, 0.8333, 0.179], ["C", 0.5, 1.0, 0.179], ["C", 0.6667, 0.3333, 0.179], ["C", 0.8333, 0.6667, 0.179], ["C", 0.8333, 0.1667, 0.179], ["Si", 1.0, 0.5, 0.2205], ["Si", 0.1667, 0.8333, 0.2205], ["Si", 0.0, 0.0, 0.2205], ["Si", 0.1667, 0.3333, 0.2205], ["Si", 0.3333, 0.6667, 0.2205], ["Si", 0.3333, 0.1667, 0.2205], ["Si", 0.5, 0.5, 0.2205], ["Si", 0.6667, 0.8333, 0.2205], ["Si", 0.5, 1.0, 0.2205], ["Si", 0.6667, 0.3333, 0.2205], ["Si", 0.8333, 0.6667, 0.2205], ["Si", 0.8333, 0.1667, 0.2205], ["C", 0.1667, 0.6667, 0.2343], ["C", 0.3333, 0.0, 0.2343], ["C", 0.1667, 0.1667, 0.2343], ["C", 0.3333, 0.5, 0.2343], ["C", 0.5, 0.8333, 0.2343], ["C", 0.5, 0.3333, 0.2343], ["C", 0.6667, 0.6667, 0.2343], ["C", 0.8333, 0.0, 0.2343], ["C", 0.6667, 0.1667, 0.2343], ["C", 0.8333, 0.5, 0.2343], ["C", 0.0, 0.8333, 0.2343], ["C", 0.0, 0.3333, 0.2343], ["H", 0.1667, 0.6667, 0.2577], ["H", 0.3333, 0.0, 0.2577], ["H", 0.1667, 0.1667, 0.2577], ["H", 0.3333, 0.5, 0.2577], ["H", 0.5, 0.8333, 0.2577], ["H", 0.5, 0.3333, 0.2577], ["H", 0.6667, 0.6667, 0.2577], ["H", 0.8333, 0.0, 0.2577], ["H", 0.6667, 0.1667, 0.2577], ["H", 0.8333, 0.5, 0.2577], ["H", 0.0, 0.8333, 0.2577], ["H", 0.0, 0.3333, 0.2577], ["Si", 0.1697, 0.0239, 0.7756], ["O", 0.8393, 0.6572, 0.6341], ["O", 0.298, 0.7555, 0.7019], ["O", 0.1545, 0.8297, 0.6373], ["O", 0.6797, 0.6792, 0.914], ["Si", 0.6072, 0.6845, 0.6998], ["Zr", 0.6416, 0.9987, 0.9344], ["O", 0.1622, 0.8433, 0.9606], ["O", 0.4025, 0.5363, 0.9034], ["O", 0.5143, 0.9857, 0.8712], ["O", 0.4186, 0.2116, 0.8597], ["O", 0.9836, 0.6612, 0.6799], ["Zr", 0.897, 0.3713, 0.8841], ["O", 0.3138, 0.0463, 0.9183], ["O", 0.6581, 0.4304, 0.7891], ["O", 0.0431, 0.0352, 0.7915], ["Zr", 0.8863, 0.9036, 0.8188], ["O", 0.6168, 0.5205, 0.8418], ["O", 0.2051, 0.8759, 0.8424], ["O", 0.7505, 0.6977, 0.6836], ["O", 0.9638, 0.2474, 0.8674], ["O", 0.2459, 0.2399, 0.6953], ["O", 0.668, 0.3332, 0.6347], ["O", 0.3096, 0.6309, 0.9618], ["O", 0.5814, 0.8651, 0.7574], ["Zr", 0.3651, 0.3872, 0.6648], ["O", 0.3334, 0.8518, 0.7595], ["O", 0.1205, 0.5237, 0.9005], ["O", 0.174, 0.3348, 0.9664], ["O", 0.4518, 0.568, 0.6865], ["O", 0.1304, 0.4919, 0.6936], ["Si", 0.1733, 0.8918, 0.9262], ["Zr", 0.5109, 0.2315, 0.7771], ["Zr", 0.5009, 0.1662, 0.6663], ["O", 0.5538, 0.3653, 0.6819], ["Si", 0.0719, 0.7261, 0.8295], ["O", 0.7884, 0.0209, 0.8082], ["Zr", 0.404, 0.0464, 0.8416], ["O", 0.3146, 0.0895, 0.7966], ["O", 0.3522, 0.0611, 0.6997], ["Si", 0.3362, 0.2025, 0.9279], ["O", 0.523, 0.0187, 0.6367], ["Si", 0.1638, 0.7482, 0.7676], ["O", 0.8829, 0.1164, 0.6854], ["O", 0.3348, 0.1915, 0.9634], ["Si", 0.8938, 0.2944, 0.9452], ["O", 0.8259, 0.6688, 0.9641], ["O", 0.4518, 0.4767, 0.7919], ["Si", 0.2092, 0.6014, 0.7215], ["Si", 0.6138, 0.5375, 0.807], ["Si", 0.5453, 0.6929, 0.9003], ["O", 0.8244, 0.1564, 0.9672], ["Zr", 0.012, 0.1226, 0.8904], ["O", 0.7328, 0.3165, 0.8577], ["Zr", 0.4833, 0.9291, 0.7256], ["O", 0.5871, 0.7652, 0.8668], ["O", 0.0969, 0.618, 0.7432], ["O", 0.3543, 0.1831, 0.6378], ["O", 0.097, 0.8553, 0.7657], ["Si", 0.1774, 0.6683, 0.8814], ["O", 0.1726, 0.3418, 0.6387], ["Zr", 0.962, 0.8346, 0.667], ["O", 0.0135, 0.4982, 0.6365], ["Zr", 0.5018, 0.6445, 0.7648], ["O", 0.9671, 0.4486, 0.963], ["Zr", 0.9731, 0.3096, 0.6686], ["O", 0.5134, 0.0053, 0.9641], ["O", 0.6839, 0.8608, 0.9641], ["O", 0.4945, 0.3259, 0.9153], ["O", 0.1933, 0.7853, 0.9046], ["O", 0.9668, 0.99, 0.857], ["Zr", 0.695, 0.9952, 0.6646], ["O", 0.8241, 0.3558, 0.6816], ["O", 0.4835, 0.8626, 0.8219], ["O", 0.7771, 0.4834, 0.9032], ["O", 0.9899, 0.9949, 0.9666], ["O", 0.1296, 0.6793, 0.8004], ["O", 0.761, 0.2331, 0.9206], ["O", 0.2143, 0.2324, 0.9131], ["O", 0.5088, 0.4965, 0.6335], ["O", 0.933, 0.7393, 0.8227], ["Zr", 0.8536, 0.8517, 0.9385], ["O", 0.9908, 0.98, 0.6361], ["Zr", 0.6646, 0.4865, 0.9394], ["O", 0.3204, 0.677, 0.6358], ["O", 0.6126, 0.6311, 0.7329], ["Zr", 0.2361, 0.4675, 0.9322], ["O", 0.0128, 0.2974, 0.9232], ["O", 0.5095, 0.5021, 0.964], ["O", 0.8276, 0.9994, 0.9142], ["O", 0.516, 0.8116, 0.9165], ["O", 0.6724, 0.8453, 0.6356], ["Si", 0.4851, 0.8323, 0.857], ["Zr", 0.6071, 0.3858, 0.8723], ["O", 0.6091, 0.8402, 0.6992], ["O", 0.071, 0.9569, 0.7006], ["O", 0.5877, 0.0665, 0.6912], ["Zr", 0.7673, 0.4956, 0.6671], ["O", 0.672, 0.3443, 0.9659], ["O", 0.3215, 0.704, 0.8641], ["O", 0.031, 0.898, 0.9152], ["O", 0.5678, 0.1488, 0.81], ["O", 0.0425, 0.61, 0.8572], ["O", 0.8331, 0.1718, 0.6347], ["Si", 0.224, 0.0938, 0.7102], ["O", 0.6861, 0.7099, 0.7976], ["Zr", 0.6189, 0.0014, 0.7919], ["Zr", 0.1724, 0.6777, 0.6624], ["O", 0.3203, 0.579, 0.7414], ["O", 0.2476, 0.1229, 0.7461], ["O", 0.5751, 0.1162, 0.7534]]}, "definitions": "The barrier for holes is the channel's valence edge less the insulator's, and that for electrons is the insulator's conduction edge less the channel's. By our own rule, the glass's valence edge passes over one filled level for every 20 anions, which in oxides usually puts it 0.2 to 0.7 eV under the highest, and with nitrogen can put it further. Its conduction edge passes over up to as many empty levels that are spread over fewer than ten atoms.", "run_times": ["r²SCAN and HSE06 on the channel's crystal (8 atoms): 8 s on 16 vCPUs (Intel Xeon).", "melt, quench and vibrations of the glass with PET-MAD, 6 runs (105 atoms): 1,181 to 1,304 s each on 4 vCPUs (Intel Xeon).", "r²SCAN relaxation of the glass in the DFT code, 6 runs (105 atoms): 92 to 478 s each on 16 vCPUs (AMD EPYC, Intel Xeon).", "levels of the glass in the DFT code, once with HSE06 and twice with dielectric-dependent PBE0, 6 runs (105 atoms): 206 to 408 s each on 16 vCPUs (AMD EPYC, Intel Xeon).", "melt and quench of the insulator on the channel with PET-MAD, 10 runs (279 atoms): 1,068 to 6,969 s each on 16 vCPUs (AMD EPYC).", "r²SCAN relaxation of the stack in the DFT code, 10 runs (375 atoms): 215 to 533 s each on 16 vCPUs (AMD EPYC, Intel Xeon)."]}